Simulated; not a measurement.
{"formula": "MnFe2AuN", "space_group": "P4/mmm", "property": "magnetic moments under pressure", "method": {"name": "r²SCAN, from cells of slightly less and more volume with the shape and atoms relaxed, at 0 K", "program": "dft", "known_error": "In our tests of r²SCAN on three strongly magnetic metals, the net moment's fall with pressure was within 12% of the measured one in two of them, but three times too small in YFe₂, and in 29 crystals whose d ln m/d ln V was 1 or more, another meta-GGA found no magnetic order in half, and typically differed by a factor of two in the rest."}, "notes": ["The values leave out spin–orbit coupling.", "The remaining notes are on the crystal's structure and ground state.", "r²SCAN can give a metal moments that are too large, or that the real one lacks, and can choose the wrong order."], "structure": {"cell": {"a": 3.85, "c": 4.076}, "sites": [["Mn", "1a", 0, 0, 0], ["Fe", "2e", 0, 0.5, 0.5], ["Au", "1c", 0.5, 0.5, 0], ["N", "1b", 0, 0, 0.5]], "relaxed_in": "r²SCAN", "starting_structure": "a calculated one from the Open Quantum Materials Database"}, "values": {"log_moment_slope_with_log_volume": 0.45, "hydrostatic_bulk_modulus_GPa": 185}, "ground_state": {"method": "r²SCAN", "program": "dft", "energy_above_hull_meV_per_atom": 34, "magnetic_order": "ferromagnetic"}, "notes_on_the_results": {"notes": ["With 2% less and more volume (steps of 0.02 in ln V), and the shape and atoms relaxed, in the same magnetic order, the pressure changes by +3.95 and −3.44 GPa, which is a bulk modulus of 185 GPa. Each 1% of volume changes a by 0.29% and c by 0.42%.", "The integral of the spin density's size, which is 1.96 μB per atom, changes by −0.80% when squeezed and by +1.01% when stretched, so d ln m/d ln V is 0.45. The net moment changes by −0.043 and +0.066 μB per formula unit."]}, "run_times": {"this_property": ["r²SCAN relaxation in a fixed cell, 5 runs (5 atoms, 1,452 k-points, spin-polarised, 1 step): 8 to 15 s each on 16 vCPUs (AMD EPYC), summing to 59 s."]}}